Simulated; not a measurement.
{"title": "Ta dissolved in hexagonal VN", "series": ["Guests in hexagonal VN, between the sites", "Guests in hexagonal VN, on the V site", "Ta in conducting nitrides, between the sites", "Ta in conducting nitrides, on a metal's site"], "method": "Plane-wave PAW DFT in our DFT code, in a neutral periodic cell of the ideal crystal, of fixed size, at 0 K, with no zero-point energy or spin–orbit coupling. The learned potentials PET-MAD-S 1.6 and PET-OMat-S 1.0 proposed starting structures, and give none of the values. r²SCAN relaxed them with quicker settings: a 2×2×2 k-mesh, a smearing of 0.2 eV, coarser grids, larger cores for a host's late metals, and plane waves that fade out around 390 eV. r²SCAN's energies are single points at those structures, on a 6×6×6 mesh (interpolated from a coarser one) with that cutoff at 510 eV and a search for lower electronic and magnetic states, and are extrapolated from a smearing of 0.1 eV to none. PBEsol, RPBE and optB86b-vdW gave single points on the coarse mesh, with spin only where r²SCAN has moments and with those structures stretched to each one's own lattice, and take r²SCAN's correction for the mesh. Tantalum has 13 valence electrons.", "definitions": "A solution energy is that of putting one guest atom in the crystal, and is positive where that costs energy. The guest comes from body-centred cubic Ta. A removed host atom goes to a reservoir at either of two limits. Each is where the host meets that pure element (body-centred cubic V; N₂ gas) or, if that comes first, where the other element's vacancies cost nothing. Each method has its own limits, which are named as in r²SCAN. These are outer bounds, which ignore antisites, the host's other compounds and any that the guest would form. A relaxation volume is by how much the defect would swell the crystal at a fixed shape (which the bulk modulus also assumes), from the cell's pressure. The strain energy is roughly what that swelling would take off the solution energy, and hasn't been taken off. A route's highest saddle includes the making of any vacancy, and so is its activation energy in equilibrium, along its easiest direction. Routes and sites that aren't listed aren't compared, and may be lower.", "known_errors": "These solution energies haven't been checked against measurements. Interstitials' barriers in compounds haven't been checked against measurements. In compounds, activation energies were on average 51% off the measured ones, and 9 of 10 were too high. That misses our mark for the values. In tests, a final mesh 1.6 times as dense moved 9 solution energies by 0.03 eV on average (0.9% of their size, and 0.06 eV at most). Cells of twice the size moved 15 solution energies by 0.05 eV on average (1.4% of their size, and 0.19 eV at most). VASP in our DFT code's place moved 9 solution energies by 0.01 eV on average (0.3% of their size, and 0.03 eV at most).", "doubts": ["Some of these results are doubtful; see the notes after them."], "host": {"name": "hexagonal VN", "structure": "WC type", "space_group": "P-6m2 (187)", "r²SCAN lattice constants, Å": [2.728, 2.728, 2.633], "r²SCAN bulk modulus, GPa": 359, "supercell": "128 sites, at least 10.53 Å from their images", "formation energy, eV per atom": {"r²SCAN": -1.35, "PBEsol": -1.38, "RPBE": -0.97, "optB86b-vdW": -1.37}, "r²SCAN mean Bader charges, e": {"V": 1.49, "N": -1.49}, "r²SCAN chemical potentials, in eV from the pure elements'": {"V-rich": {"V": 0.0, "N": -2.71}, "N-rich": {"V": -2.71, "N": 0.0}}}, "sites": {"on the V site": {"solution energy, eV": {"against pure V": {"r²SCAN": 0.49, "PBEsol": 0.58, "RPBE": 0.44, "optB86b-vdW": 0.51}, "V-rich": {"r²SCAN": 0.49, "PBEsol": 0.58, "RPBE": 0.44, "optB86b-vdW": 0.51}, "N-rich": {"r²SCAN": -2.22, "PBEsol": -2.18, "RPBE": -1.5, "optB86b-vdW": -2.22}}, "agreement": "r²SCAN, PBEsol, RPBE and optB86b-vdW put its value against pure V from 0.44 to 0.58 eV, a spread of 29% of r²SCAN's value.", "in r²SCAN": {"guest's nearest atoms' distances, Å": {"N": [2.1, 2.1, 2.1, 2.1, 2.1, 2.1], "V": [2.67, 2.67]}, "guest's Bader charge, e": 1.94, "guest's Bader volume, Å³": 10.1, "guest's moment, μB": 0.0, "relaxation volume, Å³": 5.3, "those distances in the perfect crystal, Å": {"N": [2.05, 2.05, 2.05, 2.05, 2.05, 2.05], "V": [2.63, 2.63]}, "guest's distance from the site, Å": 0.0, "largest move of a host atom, Å": 0.05, "strain energy of the fixed cell, eV": 0.03, "atoms around the guest (x y z from it, Å)": "N 1.39 -0.80 -1.35; N 1.39 -0.80 1.35; N 0.00 1.61 -1.35; N -1.39 -0.80 -1.35; N -1.39 -0.80 1.35; N 0.00 1.61 1.35; V 0.00 0.00 2.67; V 0.00 0.00 -2.67; V 1.38 2.39 0.00; V -1.37 -2.39 0.00; V 1.37 -2.39 0.00; V -2.76 0.01 0.00; V 2.76 0.01 0.00; V -1.38 2.39 0.00; N 0.00 -3.16 -1.32; N 2.73 1.58 -1.32; N 0.00 -3.16 1.32; N 2.73 1.58 1.32; N -2.73 1.58 -1.32; N -2.73 1.58 1.32"}}, "added, as an interstitial": {"solution energy, eV": {"r²SCAN": 9.73, "PBEsol": 9.83, "RPBE": 9.15, "optB86b-vdW": 9.49}, "agreement": "r²SCAN, PBEsol, RPBE and optB86b-vdW put it from 9.15 to 9.83 eV, a spread of 7% of r²SCAN's value.", "in r²SCAN": {"form": "The guest is on a site of V, 0.06 Å from its centre. An atom of V (2.9 Å from the guest) lies off the sites, 1.67 Å from an atom of N.", "guest's nearest atoms' distances, Å": {"N": [2.08, 2.1, 2.11, 2.11, 2.13, 2.13], "V": [2.68]}, "guest's Bader charge, e": 1.95, "guest's Bader volume, Å³": 10.4, "guest's moment, μB": 0.0, "relaxation volume, Å³": 24.5, "atoms around the guest (x y z from it, Å)": "N 0.00 1.15 1.74; N 0.00 1.61 -1.35; N 1.38 -0.83 -1.36; N -1.38 -0.83 -1.36; N 1.41 -0.89 1.32; N -1.41 -0.89 1.32; V 0.00 -0.03 -2.68; V 2.77 -0.05 -0.03; V -2.77 -0.05 -0.03; V 0.00 -0.24 2.76; V 1.37 -2.42 -0.03; V -1.37 -2.42 -0.03; V 0.00 2.67 1.05; V -1.69 2.43 -0.20; V 1.69 2.43 -0.20; N 2.78 1.53 1.29; N -2.78 1.53 1.29; N 0.00 -3.20 1.29; N 0.00 -3.19 -1.36; N 2.81 1.48 -1.43; N -2.81 1.48 -1.43", "strain energy of the fixed cell, eV": 0.62}}}, "compared": {"V-rich": {"lowest of these sites": {"r²SCAN": "V site", "PBEsol": "V site", "RPBE": "V site", "optB86b-vdW": "V site"}, "each route's highest saddle over the guest on its lowest site, eV": {"as an interstitial": {"r²SCAN": 12.69, "PBEsol": 12.8, "RPBE": 12.06, "optB86b-vdW": 12.42}, "by V vacancies": {"r²SCAN": 7.16, "PBEsol": 7.4, "RPBE": 6.5, "optB86b-vdW": 7.25}}, "lowest of these routes": {"r²SCAN": "by V vacancies", "PBEsol": "by V vacancies", "RPBE": "by V vacancies", "optB86b-vdW": "by V vacancies"}}, "N-rich": {"lowest of these sites": {"r²SCAN": "V site", "PBEsol": "V site", "RPBE": "V site", "optB86b-vdW": "V site"}, "each route's highest saddle over the guest on its lowest site, eV": {"as an interstitial": {"r²SCAN": 15.4, "PBEsol": 15.55, "RPBE": 14.01, "optB86b-vdW": 15.15}, "by V vacancies": {"r²SCAN": 4.45, "PBEsol": 4.64, "RPBE": 4.55, "optB86b-vdW": 4.51}}, "lowest of these routes": {"r²SCAN": "by V vacancies", "PBEsol": "by V vacancies", "RPBE": "by V vacancies", "optB86b-vdW": "by V vacancies"}}}, "notes_on_the_results": {"doubts": ["The route as an interstitial has doubts, which its own record lists."]}, "run_times": ["r²SCAN relaxation of the perfect supercell, in our DFT code (128 atoms): 50 s on 16 vCPUs (AMD EPYC).", "r²SCAN single points at the full cutoff, on the fine mesh with a search for lower electronic states, and on the coarse mesh, in our DFT code (128 atoms): 379 s on 32 vCPUs (AMD EPYC).", "single points in PBEsol, RPBE, optB86b-vdW, in our DFT code (128 atoms): 97 s on 8 vCPUs (AMD EPYC).", "relaxations of a reference crystal or molecule in each functional, in our DFT code, 8 runs (1 to 2 atoms): 5 to 26 s each on 8 vCPUs (AMD EPYC).", "a search for single sites' forms with the learned potential PET-OMat-S 1.0, which only proposes structures (128 atoms): 63 s on 4 vCPUs (AMD EPYC).", "r²SCAN relaxations of one site, in our DFT code (128 atoms): 135 s on 8 vCPUs (AMD EPYC).", "r²SCAN single points at the full cutoff, on the fine mesh with a search for lower electronic states, and on the coarse mesh, in our DFT code, 4 runs (128 to 129 atoms): 30 to 44 s each on one H100.", "single points in PBEsol, RPBE, optB86b-vdW, in our DFT code, 2 runs (128 to 129 atoms): 13 to 23 s each on one H100.", "a search for forms and paths with the learned potential PET-OMat-S 1.0, which only proposes structures (129 atoms): 10,524 s on 8 vCPUs (AMD EPYC).", "a stretch of the search for the lowest path, which is many r²SCAN relaxations and elastic bands, in our DFT code, 3 runs (129 atoms): 351 to 2,747 s each on one H100.", "a search for forms and paths with the learned potential PET-MAD-S 1.6, which only proposes structures (129 atoms): 10,682 s on 8 vCPUs (Intel Xeon)."]}